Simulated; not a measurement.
{"formula": "RbSO4F", "space_group": "P-1", "property": "Bader charges", "method": {"name": "r²SCAN, with Bader's analysis of the density", "program": "our DFT code", "known_error": "In our tests on over 100 crystals, our DFT code's and VASP's mean charges of an element differed by 0.01 e in the median, and by about 0.3 e at most, in perchlorates, where our DFT code's match a calculation with all the electrons."}, "notes": ["Sites are numbered by element in the order of the structure's list, and are given only where an element's atoms differ by 0.05 e or more.", "A Bader charge is not an oxidation state: in a salt it's usually smaller, and in an alloy it also counts how the atoms share the space.", "Our own script averages the atoms' charges, and gives any maximum of the density on a bond between two like atoms of a non-metal or metalloid to those atoms.", "The remaining notes are on the crystal's structure and ground state.", "The gap in r²SCAN is typically 20 to 30% too narrow, by our tests."], "structure": {"cell": {"a": 5.497, "b": 5.559, "c": 7.539, "alpha": 100.77, "beta": 105.89, "gamma": 93.71}, "sites": [["Rb", "2i", 0.1065, 0.3406, 0.2413], ["S", "2i", 0.3829, 0.225, 0.7887], ["O", "2i", 0.1652, 0.181, 0.8557], ["O", "2i", 0.3439, 0.3786, 0.6508], ["O", "2i", 0.369, 0.7305, 0.073], ["O", "2i", 0.4311, 0.9491, 0.68], ["F", "2i", 0.2046, 0.8539, 0.5213]], "relaxed_in": "r²SCAN", "starting_structure": "a calculated one from the Materials Project"}, "values": {"mean_charges_e": {"Rb": 0.93, "S": 3.95, "O": -1.16, "F": -0.23}, "charges_of_unlike_sites_e": {"O1": -1.4, "O2": -1.4, "O3": -1.36, "O4": -0.5}, "mean_basin_volumes_Å3": {"Rb": 25.8, "S": 3.8, "O": 16.2, "F": 13.7}}, "ground_state": {"method": "r²SCAN", "program": "our DFT code", "energy_above_hull_meV_per_atom": 287, "magnetic_order": "none"}, "run_times": {"this_property": ["Our DFT code, r²SCAN single point with Bader charges (14 atoms, 210 k-points): 12 s on 16 vCPUs (AMD EPYC)."]}}